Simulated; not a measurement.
{"material": "amorphous Hf₅₉Bi₁₄Ba₆Te₂₁ oxide", "family": "optical oxide films and glasses", "design": {"base": "Hf", "second": "Ba", "second_percent": 6, "third": "Te", "third_percent": 21, "fourth": "Bi", "fourth_percent": 14}, "nominal_atomic_percent": {"Ba": 2.09, "Bi": 4.88, "Hf": 20.56, "O": 65.16, "Te": 7.32}, "method": "One cell of this glass, which learned potentials quenched from the melt and DFT then relaxed. One cell's values scatter about the glass's. Springs kept the hot anions from pairing. So fast a quench leaves more disorder than a real glass has, and the composition may really crystallise or unmix. VASP then calculated the cells in r²SCAN+rVV10 at one k-point, without spin. A cell counts as relaxed if no force is over 0.15 eV/Å. A learned potential proposes how the ions follow a strain or a field, and directions in which it slides are pinned. That can leave one cell's modulus a fifth too high. The moduli are Voigt's averages, an upper bound. Neighbours are counted within 1.32 times the cation's usual distance to its three nearest anions, and their means are over the cations. The mean bond length averages each kind of bond's median. The formation energy is from the elements' crystals and molecules, whose runs had their own cutoff and k-meshes, with no correction. The electrons' responses are plain r²SCAN's. The spectrum is of independent electrons on a finer mesh, with the empty bands raised by HSE06's shift. Tauc's line is fitted where α is 30,000 to 200,000 per cm, and no gap is given where it ends well below the cells' lowest transitions. The index is at 633 nm, from ε∞ in a finite field, with that spectrum's dispersion.", "check_against_measurements": {"summary": "Against measurements on dense films and bulk glasses of oxides and oxynitrides, this method's mean error, and its root-mean-square error in a change, were: density 1% low and 5% (45 cases); Young's modulus 18% low and 21% (29 cases); index 1% high and 3% (34 cases); dielectric constant κ 3% low and 37% (76 cases); Tauc gap 13% low and 23% (31 cases, and 1 with no value). Over amorphous materials of all sorts, they were 1% high and 2% for 50 bond lengths, and 1% high and 13% for 53 coordination numbers. No formation energy or thermal conductivity was compared.", "properties": {"density": {"bar": "met", "least_change_taken_as_resolved": "12%"}, "Young's modulus": {"bar": "missed, with an error in a change of 21% (23% among films), against a bar of 11% and 64% for predicting no change", "least_change_taken_as_resolved": "26%"}, "refractive index": {"bar": "missed, with an error in a change of 4.1% among films, against a bar of 3.5% and 19% for predicting no change", "least_change_taken_as_resolved": "7%"}, "dielectric constant κ": {"bar": "missed, with an error in a change of 37% (45% among films), against a bar of 15% and 90% for predicting no change", "least_change_taken_as_resolved": "57%"}, "Tauc gap": {"bar": "missed, with an error in a change of 23%, against a bar of 9% and 39% for predicting no change", "least_change_taken_as_resolved": "26%"}, "mean bond length": {"bar": "missed, with an error in a change of 2.7% among films, against a bar of 2% and 22% for predicting no change", "least_change_taken_as_resolved": "4%"}, "mean coordination number": {"bar": "missed, with an error in a change of 13% (15% among films), against a bar of 10% and 69% for predicting no change", "least_change_taken_as_resolved": "17%"}}}, "atoms_in_the_cell": {"Ba": 2, "Bi": 6, "Hf": 21, "O": 67, "Te": 7}, "density_g_per_cm3": 7.844, "youngs_modulus_gpa": 91.292, "mean_coordination": 5.861, "mean_bond_length_angstrom": 2.169, "formation_energy_ev_per_atom": -2.828, "bulk_modulus_gpa": 63.839, "shear_modulus_gpa": 36.179, "failures": [], "structure_from_the_learned_potential": {"cubic_cell_side_angstrom": 11.551, "positions_angstrom": {"Ba": [[5.462, 8.509, 8.747], [10.462, 1.934, 3.431]], "Bi": [[5.686, 0.379, 6.515], [2.595, 6.839, 6.208], [8.895, 7.064, 10.365], [10.689, 3.497, 7.444], [9.039, 2.248, 11.47], [3.359, 0.239, 3.455]], "Hf": [[7.301, 11.283, 3.544], [11.254, 9.769, 3.493], [2.761, 8.389, 2.988], [8.924, 9.952, 1.027], [1.185, 10.761, 0.399], [5.512, 1.356, 10.243], [1.03, 1.631, 9.586], [5.617, 8.722, 4.593], [10.596, 0.295, 6.746], [0.365, 4.29, 0.137], [8.204, 9.816, 6.657], [10.808, 7.794, 7.02], [7.892, 11.115, 9.482], [6.512, 7.835, 1.485], [0.246, 7.347, 0.603], [8.743, 7.695, 4.225], [3.127, 2.361, 0.517], [9.366, 5.177, 1.78], [7.282, 3.704, 9.011], [2.029, 9.266, 9.337], [0.189, 6.328, 3.913]], "O": [[4.047, 4.976, 6.41], [8.6, 3.662, 7.643], [9.188, 11.204, 10.974], [11.136, 2.913, 10.423], [10.263, 7.067, 8.723], [3.11, 7.464, 9.646], [7.705, 0.154, 5.514], [5.589, 7.245, 6.215], [1.123, 11.097, 9.888], [5.122, 7.39, 11.546], [7.548, 1.734, 9.726], [3.32, 0.163, 5.642], [6.444, 1.64, 3.397], [8.802, 0.108, 2.301], [1.856, 2.861, 8.1], [5.44, 2.771, 8.55], [7.078, 9.752, 2.112], [2.033, 3.449, 10.61], [8.8, 0.015, 7.759], [3.768, 9.991, 10.366], [7.576, 8.728, 11.52], [3.254, 10.033, 7.808], [10.384, 2.151, 5.909], [2.248, 6.62, 4.068], [8.216, 4.136, 10.679], [3.921, 2.477, 2.373], [4.748, 8.292, 2.68], [1.452, 1.207, 0.266], [1.077, 8.476, 7.762], [8.187, 3.532, 2.297], [7.855, 6.343, 1.263], [1.765, 10.118, 3.682], [4.29, 0.621, 0.395], [11.526, 5.746, 1.947], [7.838, 9.3, 8.607], [0.675, 8.08, 2.528], [1.149, 8.882, 11.124], [10.278, 9.757, 6.901], [3.574, 8.594, 4.982], [0.575, 4.273, 4.088], [6.684, 1.982, 0.604], [10.941, 1.571, 8.379], [5.332, 10.696, 3.981], [8.768, 7.735, 6.252], [1.863, 3.76, 1.583], [7.707, 9.439, 4.641], [10.47, 3.475, 1.321], [9.627, 5.897, 3.69], [4.639, 3.231, 10.998], [2.621, 7.274, 1.177], [5.99, 9.809, 6.497], [2.856, 10.159, 1.421], [10.329, 5.766, 11.467], [6.86, 7.278, 3.612], [10.828, 11.226, 4.754], [10.111, 8.355, 0.077], [1.028, 0.069, 7.21], [6.271, 11.058, 10.91], [9.539, 8.841, 2.737], [3.39, 1.564, 9.63], [1.652, 1.827, 3.711], [1.297, 6.016, 11.003], [6.28, 5.463, 8.257], [10.925, 8.115, 4.759], [0.45, 6.269, 6.099], [11.19, 10.608, 1.591], [5.944, 0.052, 8.591]], "Te": [[5.881, 5.402, 6.396], [2.275, 3.591, 3.498], [6.318, 3.028, 2.135], [3.473, 3.447, 9.074], [2.12, 10.36, 6.306], [3.403, 6.422, 11.229], [4.721, 10.287, 0.393]]}}, "structure_relaxed_by_dft": {"cubic_cell_side_angstrom": 11.531, "positions_angstrom": {"Ba": [[5.45, 8.509, 8.748], [10.417, 1.946, 3.436]], "Bi": [[5.697, 0.407, 6.478], [2.609, 6.794, 6.198], [8.845, 7.054, 10.337], [10.709, 3.528, 7.457], [9.037, 2.219, 11.446], [3.348, 0.244, 3.455]], "Hf": [[7.3, 11.245, 3.535], [11.238, 9.752, 3.49], [2.753, 8.354, 2.984], [8.913, 9.934, 1.022], [1.184, 10.747, 0.402], [5.487, 1.352, 10.209], [1.034, 1.604, 9.555], [5.603, 8.698, 4.602], [10.558, 0.316, 6.733], [0.365, 4.281, 0.126], [8.19, 9.781, 6.649], [10.796, 7.78, 7.0], [7.87, 11.092, 9.463], [6.487, 7.81, 1.489], [0.236, 7.339, 0.603], [8.73, 7.678, 4.21], [3.115, 2.363, 0.522], [9.351, 5.16, 1.76], [7.272, 3.715, 9.012], [2.022, 9.239, 9.326], [0.177, 6.31, 3.904]], "O": [[4.127, 4.971, 6.29], [8.596, 3.719, 7.646], [9.17, 11.191, 10.956], [11.104, 2.903, 10.393], [10.247, 7.066, 8.708], [3.104, 7.452, 9.645], [7.746, 0.149, 5.498], [5.621, 7.245, 6.22], [1.117, 11.067, 9.877], [5.097, 7.338, 0.023], [7.529, 1.735, 9.704], [3.331, 0.187, 5.672], [6.441, 1.62, 3.366], [8.797, 0.112, 2.289], [1.846, 2.864, 8.082], [5.423, 2.758, 8.534], [7.072, 9.724, 2.114], [2.025, 3.448, 10.586], [8.778, 0.01, 7.752], [3.754, 9.983, 10.361], [7.544, 8.714, 11.496], [3.245, 10.017, 7.813], [10.372, 2.18, 5.905], [2.238, 6.577, 4.052], [8.194, 4.138, 10.691], [3.898, 2.442, 2.382], [4.74, 8.294, 2.685], [1.446, 1.211, 0.256], [1.089, 8.46, 7.729], [8.159, 3.525, 2.294], [7.841, 6.336, 1.259], [1.77, 10.086, 3.679], [4.268, 0.624, 0.388], [11.501, 5.728, 1.931], [7.838, 9.265, 8.606], [0.665, 8.053, 2.536], [1.153, 8.872, 11.125], [10.264, 9.748, 6.868], [3.559, 8.536, 4.996], [0.556, 4.249, 4.064], [6.652, 1.988, 0.605], [10.917, 1.561, 8.373], [5.331, 10.684, 3.999], [8.753, 7.712, 6.242], [1.862, 3.762, 1.588], [7.693, 9.411, 4.628], [10.452, 3.46, 1.308], [9.607, 5.884, 3.668], [4.609, 3.228, 10.967], [2.61, 7.259, 1.174], [5.984, 9.802, 6.487], [2.862, 10.163, 1.439], [10.312, 5.772, 11.444], [6.831, 7.246, 3.621], [10.837, 11.219, 4.745], [10.087, 8.355, 0.056], [1.031, 0.085, 7.21], [6.252, 11.051, 10.897], [9.522, 8.827, 2.726], [3.365, 1.561, 9.603], [1.634, 1.816, 3.686], [1.297, 6.013, 10.977], [6.256, 5.443, 8.224], [10.892, 8.103, 4.751], [0.421, 6.237, 6.083], [11.167, 10.578, 1.582], [5.926, 0.03, 8.57]], "Te": [[5.947, 5.412, 6.353], [2.253, 3.579, 3.499], [6.311, 3.021, 2.132], [3.454, 3.453, 9.061], [2.126, 10.371, 6.321], [3.386, 6.395, 11.212], [4.712, 10.285, 0.398]]}}, "run_times": ["melt and quench on the learned potential PET-MAD-S 1.6 (with VASP's single points, to correct its pressure), 6 runs (98 to 103 atoms): 7,524 to 14,434 s each on 4 vCPUs (AMD EPYC).", "r²SCAN+rVV10 relaxation in VASP, 6 runs (98 to 103 atoms): 389 to 810 s each on 16 vCPUs (AMD EPYC, Intel Xeon).", "r²SCAN response to a field in VASP, 4 runs (98 to 101 atoms): 1,085 to 3,189 s each on 16 vCPUs (AMD EPYC, Intel Xeon).", "r²SCAN+rVV10 force constants in VASP, 4 runs (98 to 101 atoms): 500 to 925 s each on 16 vCPUs (AMD EPYC, Intel Xeon).", "r²SCAN+rVV10 elastic constants in VASP, 6 runs (98 to 103 atoms): 1,249 to 3,059 s each on 16 vCPUs (AMD EPYC, Intel Xeon).", "HSE06 levels in VASP, 4 runs (98 to 101 atoms): 315 to 520 s each on 16 vCPUs (AMD EPYC, Intel Xeon).", "r²SCAN optical spectrum in VASP, 4 runs (98 to 101 atoms): 903 to 1,223 s each on 16 vCPUs (AMD EPYC).", "r²SCAN response to a field in VASP (again, by damped steps, as the Born charges had missed their sum rule), 2 runs (100 atoms): 2,678 to 3,795 s each on 16 vCPUs (AMD EPYC)."]}